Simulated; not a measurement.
{"material": "amorphous SiO₂/largely crystalline HfO₂ with an oxide layer of 75% Tc and 25% Be", "family": "dipole layers between amorphous silica and largely crystalline hafnia", "design": {"dopant": "Be", "codopant": "Tc", "share": 75}, "added_cations_1e14_per_cm2": {"Be": 1.81, "Tc": 5.44}, "method": "Learned potentials made this structure. NEP89 quenched the two films, and PET-MAD relaxed them, and then, with every mass set to 25 u, melted the middle of the stack at 5000 K, held it at 3200 K for 4.5 ps, cooled it to 1400 K in 9 ps and then to 100 K, and relaxed it. r²SCAN at 500 eV (PAW, Γ point, dipole correction) then relaxed it for up to 12 steps, towards 0.12 eV/Å. Atoms tagged 0 stayed where the potentials put them, and those tagged 2 moved as one body. The undoped stacks' and crystalline oxides' values were calculated beforehand in the DFT code, with the same PAW files. A threshold shift is the vacuum step of a blank, which is the same stack with a layer of HfO₂, less this stack's. In trials with Tc alone, no chain of bonds joined the silica to the hafnia in 8 of 11 cells. The shift of such a cell is that of two separate faces with the oxide between them, and not of a bonded gate stack.", "check_against_measurements": "This method missed its check: for six elements, differences between mean shifts were 0.32 V off, where 0.25 was allowed and predicting no change gives 0.44. That supports a large change's direction, and not its size. The other quantities are unchecked. No measured shift was compared for Be. No measured shift was compared for Tc.", "limits": "There is no silicon channel, gate metal or fixed charge, and the layer was put at the interface by hand. The potentials have no explicit long-range electrostatics. PET-MAD's energies favour large dipoles more than r²SCAN's do, so it probably exaggerates differences between layers. The slab's free faces can set its gap. The melt's height is fixed by an assumed volume for each oxide, which the added thickness mostly repeats.", "note": "This is one small glass. Its step scatters from glass to glass by 0.6 to 1.2 V, depending on the layer, so only the mean of many is a prediction. A state's shares are as the DFT code divides it among the atoms, and another division would give other shares.", "zero_of_the_shifts": "The blank only adds HfO₂ to HfO₂, which should shift nothing, yet its vacuum step lies 0.26 ± 0.05 V from that of the stack with no layer, for an unknown cause. So the zero of these shifts is unsure by about that much, and those from the blank were mostly more negative than the measured ones.", "r2SCAN": {"vacuum_step_hafnia_less_silica_eV": -1.855, "slab_gap_eV": 1.795, "highest_filled_state_shares": {"O": 0.93, "Si": 0.0, "Hf": 0.06, "Tc": 0.0, "Be": 0.01}, "lowest_empty_state_shares": {"O": 0.47, "Si": 0.0, "Hf": 0.02, "Tc": 0.51, "Be": 0.0}, "threshold_shift_V": 0.971, "largest_force_left_eV_per_angstrom": 0.506, "dopants": {"Be": {"effective_coordination_number": 3.82, "oxygen_bond_angstrom": 1.655, "share_of_its_oxygens_on_Si": 0.0, "share_of_its_oxygens_on_Hf": 1.0}, "Tc": {"effective_coordination_number": 3.86, "oxygen_bond_angstrom": 1.713, "share_of_its_oxygens_on_Si": 0.0, "share_of_its_oxygens_on_Hf": 0.46}}, "Si_O_Si_bridges": 48, "oxygens_on_one_Si": 0, "O_O_bonds": 0}, "structure_from_the_learned_potentials": {"cell_angstrom": [10.5, 10.5, 31.0], "elements": "O Si O O O O Si O O O Si O O Si O O Si Si Si O O Si O O O Si Si O Si O O O Si O O Si Si O O Si O Si O Si O O O O Si Si O O Si O O Si O O Si O O O O O O O Si O O O Si O O O Hf O O O O O Hf O O Hf O O Hf O O O Hf O O O Hf O O O Hf O Hf O O O O O O O O O O O Hf O O Hf Hf Hf O O Hf O O Hf Hf Hf Hf Hf Hf Hf O O O Hf Hf Hf O O O O O O Hf O Tc O O Be O Tc O O Tc O O O O O O Tc O Tc O O O O O O Tc O Be O O O O", "tags": "0100100010110011011101001011001101001001100010000001001000010111011011111122122211121122122121122121112221121222221121222221212221111111211112121111111111111111111111111111111", "positions_angstrom": [[7.891, 5.193, 6.286], [9.344, 1.79, 10.355], [6.822, 0.282, 8.016], [1.609, 0.13, 7.966], [1.865, 1.576, 10.252], [0.536, 1.276, 5.845], [8.693, 3.921, 6.95], [8.406, 7.182, 7.987], [3.509, 9.004, 11.939], [0.491, 7.145, 7.88], [8.823, 4.684, 10.066], [7.818, 1.709, 9.831], [2.058, 3.404, 5.336], [9.74, 7.282, 8.926], [9.687, 6.089, 10.068], [7.078, 8.932, 9.877], [4.563, 2.6, 8.225], [2.374, 7.983, 11.373], [3.266, 5.112, 11.442], [7.303, 5.006, 10.564], [5.439, 8.671, 7.719], [9.972, 9.344, 11.154], [3.94, 5.146, 5.198], [1.858, 6.798, 5.607], [3.036, 5.223, 9.83], [4.308, 0.776, 5.896], [6.029, 5.967, 10.909], [0.916, 8.712, 11.646], [6.03, 9.64, 8.87], [7.02, 7.79, 5.813], [6.029, 9.781, 12.128], [3.942, 1.101, 11.852], [7.302, 1.797, 8.282], [9.85, 8.733, 9.643], [4.41, 7.724, 5.452], [0.564, 7.515, 6.283], [7.104, 8.71, 11.492], [9.622, 7.086, 5.656], [4.414, 2.258, 5.147], [3.168, 2.236, 10.979], [9.828, 0.499, 11.253], [1.221, 1.483, 8.769], [6.127, 2.892, 8.322], [3.434, 6.524, 5.933], [4.874, 5.192, 11.762], [3.928, 3.719, 7.27], [5.436, 10.142, 5.539], [4.317, 1.161, 7.488], [8.194, 6.815, 6.407], [3.628, 3.622, 5.681], [8.135, 2.38, 6.998], [2.519, 6.466, 12.045], [0.884, 2.815, 6.265], [3.536, 6.479, 7.543], [10.136, 1.55, 8.969], [1.424, 10.497, 6.345], [8.848, 4.271, 8.511], [2.868, 0.084, 5.608], [5.616, 8.594, 6.102], [9.473, 3.372, 10.864], [0.703, 9.109, 6.026], [6.594, 7.204, 11.792], [2.801, 3.587, 11.834], [4.824, 10.159, 9.842], [10.112, 3.799, 6.177], [4.086, 2.661, 9.738], [3.658, 6.552, 9.129], [1.507, 2.741, 7.782], [5.24, 6.565, 9.597], [8.648, 8.85, 11.986], [4.57, 10.14, 11.463], [2.787, 7.781, 9.79], [9.629, 9.377, 18.434], [5.092, 6.82, 16.71], [10.042, 0.555, 24.323], [8.294, 9.938, 24.036], [10.071, 0.939, 22.148], [6.542, 9.616, 25.848], [8.293, 7.215, 23.844], [8.29, 1.965, 23.837], [1.273, 7.577, 21.612], [0.197, 3.9, 16.859], [0.227, 1.307, 17.352], [4.791, 8.469, 25.425], [9.95, 6.118, 22.032], [5.684, 2.023, 18.21], [1.291, 8.471, 25.429], [1.29, 4.692, 24.039], [6.563, 0.69, 22.237], [4.791, 9.94, 24.034], [8.291, 3.216, 25.423], [6.294, 8.518, 21.979], [8.292, 4.69, 24.037], [0.821, 1.478, 19.939], [8.178, 7.714, 21.705], [3.042, 1.924, 25.792], [3.046, 7.175, 25.801], [6.61, 4.636, 18.509], [6.541, 5.804, 24.328], [3.348, 3.001, 21.01], [3.38, 9.418, 19.775], [8.868, 1.568, 19.834], [4.789, 4.691, 24.037], [6.538, 7.176, 25.796], [6.54, 1.924, 25.79], [8.746, 3.759, 21.802], [3.019, 7.648, 15.008], [4.788, 7.216, 23.841], [3.238, 8.417, 21.593], [4.789, 1.965, 23.837], [10.038, 1.923, 25.796], [1.291, 9.94, 24.036], [3.041, 0.555, 24.322], [1.288, 7.218, 23.846], [8.008, 9.647, 20.698], [8.183, 1.885, 21.691], [8.293, 8.468, 25.427], [7.328, 4.719, 20.674], [3.04, 9.617, 25.849], [1.288, 1.968, 23.839], [4.79, 3.216, 25.422], [10.043, 9.615, 25.852], [10.039, 7.173, 25.805], [10.15, 2.879, 18.795], [10.041, 5.806, 24.33], [2.783, 4.9, 20.376], [1.29, 3.218, 25.425], [6.543, 0.553, 24.321], [3.04, 5.806, 24.329], [10.025, 10.231, 20.33], [10.016, 8.641, 21.703], [1.619, 3.816, 18.77], [0.965, 3.988, 21.278], [5.835, 6.617, 18.677], [4.829, 7.127, 21.711], [4.774, 1.703, 21.626], [6.54, 4.364, 25.85], [6.716, 5.922, 22.243], [3.064, 5.911, 22.185], [1.566, 6.444, 20.071], [2.994, 0.798, 22.215], [10.04, 4.363, 25.853], [1.482, 2.108, 21.691], [3.039, 4.364, 25.852], [6.666, 3.157, 17.464], [8.894, 9.034, 15.746], [4.879, 8.01, 19.665], [10.031, 4.711, 21.223], [1.382, 9.302, 20.216], [9.678, 4.26, 15.362], [8.371, 5.234, 15.829], [1.351, 9.551, 16.207], [8.287, 9.217, 17.294], [2.433, 1.467, 15.657], [7.48, 6.715, 19.996], [7.251, 7.858, 17.688], [9.282, 4.476, 19.641], [6.389, 2.943, 21.024], [1.398, 6.243, 16.813], [3.93, 8.106, 16.333], [9.108, 2.834, 14.676], [1.722, 0.552, 16.866], [7.358, 0.109, 17.335], [2.819, 0.382, 18.242], [3.531, 5.345, 18.317], [6.09, 3.406, 15.919], [3.079, 8.338, 17.851], [4.758, 9.522, 15.972], [2.15, 4.826, 17.288], [4.946, 0.09, 20.426], [6.485, 9.888, 21.198], [8.351, 2.726, 17.472], [2.854, 4.081, 15.972], [0.119, 5.064, 14.229], [4.972, 5.546, 20.348]]}, "structure_after_r2SCAN": {"cell_angstrom": [10.5, 10.5, 31.0], "elements": "O Si O O O O Si O O O Si O O Si O O Si Si Si O O Si O O O Si Si O Si O O O Si O O Si Si O O Si O Si O Si O O O O Si Si O O Si O O Si O O Si O O O O O O O Si O O O Si O O O Hf O O O O O Hf O O Hf O O Hf O O O Hf O O O Hf O O O Hf O Hf O O O O O O O O O O O Hf O O Hf Hf Hf O O Hf O O Hf Hf Hf Hf Hf Hf Hf O O O Hf Hf Hf O O O O O O Hf O Tc O O Be O Tc O O Tc O O O O O O Tc O Tc O O O O O O Tc O Be O O O O", "tags": "0100100010110011011101001011001101001001100010000001001000010111011011111122122211121122122121122121112221121222221121222221212221111111211112121111111111111111111111111111111", "positions_angstrom": [[7.891, 5.193, 6.286], [9.343, 1.793, 10.354], [6.822, 0.282, 8.016], [1.609, 0.13, 7.966], [1.864, 1.576, 10.253], [0.536, 1.276, 5.845], [8.693, 3.921, 6.95], [8.406, 7.182, 7.987], [3.513, 8.98, 11.923], [0.491, 7.145, 7.88], [8.825, 4.687, 10.062], [7.819, 1.714, 9.831], [2.058, 3.404, 5.336], [9.74, 7.282, 8.926], [9.688, 6.092, 10.067], [7.074, 8.924, 9.876], [4.563, 2.6, 8.225], [2.367, 7.966, 11.36], [3.27, 5.094, 11.428], [7.306, 5.008, 10.563], [5.439, 8.671, 7.719], [9.97, 9.34, 11.15], [3.94, 5.146, 5.198], [1.858, 6.798, 5.607], [3.05, 5.203, 9.818], [4.308, 0.776, 5.896], [6.03, 5.965, 10.908], [0.913, 8.701, 11.636], [6.03, 9.64, 8.87], [7.02, 7.79, 5.813], [6.025, 9.77, 12.129], [3.938, 1.084, 11.857], [7.302, 1.797, 8.282], [9.839, 8.735, 9.641], [4.41, 7.724, 5.452], [0.564, 7.515, 6.283], [7.101, 8.705, 11.488], [9.622, 7.086, 5.656], [4.414, 2.258, 5.147], [3.172, 2.222, 10.978], [9.825, 0.496, 11.25], [1.221, 1.483, 8.769], [6.127, 2.892, 8.322], [3.434, 6.524, 5.933], [4.876, 5.187, 11.758], [3.928, 3.719, 7.27], [5.436, 10.142, 5.539], [4.317, 1.161, 7.488], [8.194, 6.815, 6.407], [3.628, 3.622, 5.681], [8.135, 2.38, 6.998], [2.506, 6.443, 12.018], [0.884, 2.815, 6.265], [3.536, 6.479, 7.543], [10.135, 1.548, 8.971], [1.424, 10.497, 6.345], [8.848, 4.271, 8.511], [2.868, 0.084, 5.608], [5.616, 8.594, 6.102], [9.479, 3.375, 10.856], [0.703, 9.109, 6.026], [6.595, 7.198, 11.801], [2.807, 3.574, 11.834], [4.822, 10.151, 9.842], [10.112, 3.799, 6.177], [4.094, 2.648, 9.742], [3.658, 6.543, 9.124], [1.507, 2.741, 7.782], [5.237, 6.565, 9.602], [8.644, 8.852, 11.983], [4.567, 10.126, 11.459], [2.777, 7.765, 9.78], [9.583, 9.639, 17.658], [4.95, 7.117, 16.108], [9.927, 0.63, 23.627], [8.179, 10.014, 23.34], [9.958, 1.034, 21.445], [6.427, 9.692, 25.152], [8.178, 7.29, 23.148], [8.175, 2.04, 23.141], [1.154, 7.683, 20.944], [-0.133, 4.356, 16.23], [0.45, 1.729, 16.562], [4.676, 8.544, 24.73], [9.815, 6.2, 21.345], [5.781, 1.99, 17.536], [1.176, 8.546, 24.733], [1.176, 4.767, 23.343], [6.458, 0.784, 21.556], [4.676, 10.015, 23.338], [8.176, 3.291, 24.727], [6.191, 8.606, 21.293], [8.177, 4.765, 23.341], [0.681, 1.6, 19.237], [8.071, 7.819, 21.025], [2.928, 1.999, 25.097], [2.931, 7.25, 25.105], [6.429, 4.697, 17.828], [6.426, 5.879, 23.632], [3.226, 3.096, 20.31], [3.292, 9.552, 19.2], [8.744, 1.702, 19.121], [4.674, 4.767, 23.342], [6.423, 7.251, 25.1], [6.426, 1.999, 25.095], [8.612, 3.845, 21.11], [2.769, 7.789, 14.528], [4.673, 7.291, 23.145], [3.128, 8.498, 20.962], [4.674, 2.041, 23.141], [9.923, 1.998, 25.1], [1.176, 10.016, 23.34], [2.926, 0.63, 23.626], [1.173, 7.293, 23.151], [7.907, 9.769, 20.014], [8.068, 1.97, 20.994], [8.178, 8.543, 24.731], [7.197, 4.799, 19.989], [2.925, 9.692, 25.153], [1.173, 2.043, 23.143], [4.675, 3.291, 24.727], [9.928, 9.69, 25.156], [9.924, 7.248, 25.109], [10.028, 3.022, 18.103], [9.926, 5.881, 23.635], [2.666, 4.994, 19.674], [1.175, 3.294, 24.729], [6.428, 0.628, 23.625], [2.925, 5.882, 23.634], [9.915, 10.332, 19.632], [9.9, 8.742, 21.019], [1.449, 4.015, 18.036], [0.837, 4.079, 20.582], [5.785, 6.78, 17.998], [4.721, 7.197, 21.018], [4.664, 1.803, 20.948], [6.426, 4.44, 25.155], [6.584, 6.001, 21.542], [2.974, 5.969, 21.484], [1.434, 6.539, 19.42], [2.879, 0.872, 21.486], [9.926, 4.439, 25.157], [1.36, 2.203, 20.99], [2.924, 4.44, 25.157], [6.592, 3.236, 16.768], [9.048, 8.656, 15.09], [4.763, 8.103, 19.012], [9.899, 4.805, 20.529], [1.277, 9.42, 19.571], [9.239, 4.828, 14.854], [7.824, 5.516, 15.506], [2.036, 10.34, 15.307], [8.34, 9.298, 16.451], [3.031, 2.377, 15.598], [7.378, 6.814, 19.301], [7.134, 8.194, 17.092], [9.15, 4.598, 18.959], [6.259, 3.037, 20.34], [0.896, 6.76, 16.612], [3.81, 8.409, 15.676], [8.832, 3.484, 13.936], [2.096, 1.188, 16.322], [7.579, 0.224, 16.028], [2.85, 0.736, 17.844], [3.253, 5.635, 17.588], [5.923, 3.415, 15.258], [3.033, 8.735, 17.22], [4.698, 9.704, 15.083], [1.743, 5.323, 16.692], [4.904, 0.17, 19.783], [6.368, 9.991, 20.515], [8.295, 2.872, 16.712], [2.232, 4.936, 15.148], [-0.479, 5.934, 13.88], [4.853, 5.645, 19.606]]}, "run_times": ["melt and quench of 2 cells with the learned potential PET-MAD, 64 runs (175 atoms): 2,237 to 7,540 s each on 4 vCPUs (AMD EPYC, Intel Xeon).", "r²SCAN relaxation, 126 runs (175 atoms): 213 to 1,659 s each on 16 vCPUs (AMD EPYC, Intel Xeon).", "HSE06 single point, 3 runs (175 atoms): 982 to 1,616 s each on 16 vCPUs (AMD EPYC, Intel Xeon)."]}